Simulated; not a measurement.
{"material": "amorphous Nb₆₅Ti₃₅ oxide", "family": "optical oxide films and glasses", "design": {"base": "Nb", "second": "Ti", "second_percent": 35, "third": null, "third_percent": 0, "fourth": null, "fourth_percent": 0}, "nominal_atomic_percent": {"Nb": 19.55, "O": 69.92, "Ti": 10.53}, "method": "One cell of this glass, which learned potentials quenched from the melt and DFT then relaxed. One cell's values scatter about the glass's. Springs kept the hot anions from pairing. So fast a quench leaves more disorder than a real glass has, and the composition may really crystallise or unmix. VASP then calculated the cells in r²SCAN+rVV10 at one k-point, without spin. A cell counts as relaxed if no force is over 0.15 eV/Å. A learned potential proposes how the ions follow a strain or a field, and directions in which it slides are pinned. That can leave one cell's modulus a fifth too high. The moduli are Voigt's averages, an upper bound. Neighbours are counted within 1.32 times the cation's usual distance to its three nearest anions, and their means are over the cations. The mean bond length averages each kind of bond's median. The formation energy is from the elements' crystals and molecules, whose runs had their own cutoff and k-meshes, with no correction. The electrons' responses are plain r²SCAN's. The spectrum is of independent electrons on a finer mesh, with the empty bands raised by HSE06's shift. Tauc's line is fitted where α is 30,000 to 200,000 per cm, and no gap is given where it ends well below the cells' lowest transitions. The index is at 633 nm, from ε∞ in a finite field, with that spectrum's dispersion.", "check_against_measurements": {"summary": "Against measurements on dense films and bulk glasses of oxides and oxynitrides, this method's mean error, and its root-mean-square error in a change, were: density 1% low and 5% (45 cases); Young's modulus 18% low and 21% (29 cases); index 1% high and 3% (34 cases); dielectric constant κ 3% low and 37% (76 cases); Tauc gap 13% low and 23% (31 cases, and 1 with no value). Over amorphous materials of all sorts, they were 1% high and 2% for 50 bond lengths, and 1% high and 13% for 53 coordination numbers. No formation energy or thermal conductivity was compared.", "properties": {"density": {"bar": "met", "least_change_taken_as_resolved": "12%"}, "Young's modulus": {"bar": "missed, with an error in a change of 21% (23% among films), against a bar of 11% and 64% for predicting no change", "least_change_taken_as_resolved": "26%"}, "refractive index": {"bar": "missed, with an error in a change of 4.1% among films, against a bar of 3.5% and 19% for predicting no change", "least_change_taken_as_resolved": "7%"}, "dielectric constant κ": {"bar": "missed, with an error in a change of 37% (45% among films), against a bar of 15% and 90% for predicting no change", "least_change_taken_as_resolved": "57%"}, "Tauc gap": {"bar": "missed, with an error in a change of 23%, against a bar of 9% and 39% for predicting no change", "least_change_taken_as_resolved": "26%"}, "mean bond length": {"bar": "missed, with an error in a change of 2.7% among films, against a bar of 2% and 22% for predicting no change", "least_change_taken_as_resolved": "4%"}, "mean coordination number": {"bar": "missed, with an error in a change of 13% (15% among films), against a bar of 10% and 69% for predicting no change", "least_change_taken_as_resolved": "17%"}}}, "atoms_in_the_cell": {"Nb": 20, "O": 70, "Ti": 10}, "density_g_per_cm3": 4.178, "youngs_modulus_gpa": 97.209, "mean_coordination": 5.7, "mean_bond_length_angstrom": 1.958, "formation_energy_ev_per_atom": -2.982, "bulk_modulus_gpa": 76.792, "shear_modulus_gpa": 37.707, "failures": [], "structure_from_the_learned_potential": {"cubic_cell_side_angstrom": 11.143, "positions_angstrom": {"Nb": [[2.192, 5.069, 0.908], [7.558, 10.139, 2.535], [7.926, 0.05, 10.058], [1.031, 7.214, 10.213], [7.147, 3.786, 10.615], [10.944, 4.982, 6.173], [4.542, 6.371, 9.561], [2.104, 0.038, 0.814], [3.68, 3.336, 3.801], [6.61, 7.385, 1.396], [6.681, 4.388, 2.732], [3.778, 9.747, 7.406], [7.547, 5.571, 7.733], [4.867, 4.698, 6.253], [9.286, 2.297, 8.0], [5.149, 9.572, 10.361], [6.632, 8.365, 5.63], [0.442, 10.498, 8.71], [10.275, 5.659, 3.166], [4.801, 11.123, 4.093]], "O": [[9.075, 5.486, 6.813], [9.51, 9.926, 2.746], [10.339, 6.563, 4.874], [4.039, 10.708, 5.793], [4.064, 5.508, 7.816], [2.838, 8.282, 6.774], [8.306, 0.994, 3.245], [5.21, 7.903, 4.541], [1.12, 0.39, 10.516], [8.485, 2.092, 10.663], [6.325, 9.353, 1.142], [1.624, 4.805, 6.468], [2.597, 7.565, 3.477], [10.616, 7.379, 2.379], [6.406, 4.022, 6.989], [7.58, 3.563, 4.152], [6.23, 6.208, 2.924], [7.616, 8.245, 2.835], [3.758, 1.465, 3.597], [5.214, 4.681, 4.288], [3.762, 5.365, 10.902], [3.559, 9.691, 0.336], [7.815, 0.969, 8.482], [6.16, 5.34, 9.383], [4.551, 7.52, 1.93], [8.814, 1.921, 6.266], [1.996, 7.23, 0.75], [3.556, 6.116, 5.478], [6.624, 10.086, 4.299], [5.645, 2.859, 10.568], [3.674, 1.161, 0.727], [7.951, 7.198, 8.582], [2.051, 10.698, 7.83], [6.045, 1.394, 5.023], [7.073, 9.476, 9.692], [6.402, 6.473, 6.402], [0.952, 5.271, 10.68], [10.56, 3.602, 7.471], [1.259, 1.011, 2.174], [8.229, 3.913, 8.901], [5.528, 7.558, 10.803], [8.57, 8.423, 5.818], [3.838, 3.227, 5.745], [8.402, 11.133, 0.907], [1.315, 9.601, 1.781], [8.175, 7.549, 0.29], [0.584, 4.881, 2.183], [1.111, 9.08, 9.833], [10.344, 7.271, 9.882], [1.831, 3.171, 3.841], [9.494, 10.016, 9.831], [4.46, 10.669, 8.984], [5.954, 0.448, 2.338], [10.246, 2.599, 1.865], [5.812, 9.261, 6.94], [0.125, 9.092, 4.713], [0.43, 6.887, 6.928], [8.649, 5.204, 2.542], [10.604, 4.166, 4.522], [6.783, 5.218, 0.748], [2.341, 6.701, 8.945], [10.579, 1.058, 8.497], [4.39, 8.277, 8.916], [3.787, 9.996, 3.022], [5.128, 3.181, 2.296], [3.304, 5.073, 2.671], [7.358, 2.943, 1.422], [2.077, 3.208, 0.993], [10.729, 9.444, 7.447], [6.068, 0.318, 10.829]], "Ti": [[8.733, 8.214, 9.877], [8.767, 1.74, 1.484], [4.169, 6.578, 3.707], [7.685, 1.863, 4.766], [3.038, 8.519, 2.034], [5.352, 1.576, 0.995], [11.019, 9.055, 2.906], [0.868, 2.803, 2.329], [10.408, 8.229, 6.017], [2.336, 6.483, 6.996]]}}, "structure_relaxed_by_dft": {"cubic_cell_side_angstrom": 11.117, "positions_angstrom": {"Nb": [[2.202, 5.057, 0.92], [7.519, 10.124, 2.509], [7.898, 0.071, 10.03], [1.017, 7.179, 10.195], [7.136, 3.814, 10.58], [10.934, 4.973, 6.153], [4.534, 6.366, 9.532], [2.084, 0.033, 0.815], [3.668, 3.314, 3.784], [6.591, 7.337, 1.413], [6.662, 4.37, 2.751], [3.777, 9.736, 7.381], [7.533, 5.578, 7.696], [4.863, 4.622, 6.252], [9.269, 2.312, 7.989], [5.145, 9.544, 10.341], [6.62, 8.343, 5.573], [0.428, 10.469, 8.708], [10.247, 5.636, 3.151], [4.783, 11.099, 4.078]], "O": [[9.077, 5.517, 6.791], [9.458, 9.882, 2.698], [10.392, 6.548, 4.849], [4.022, 10.722, 5.779], [4.074, 5.491, 7.793], [2.858, 8.254, 6.729], [8.29, 0.99, 3.222], [5.156, 7.913, 4.526], [1.096, 0.395, 10.491], [8.497, 2.113, 10.63], [6.316, 9.339, 1.135], [1.633, 4.778, 6.465], [2.564, 7.533, 3.476], [10.596, 7.364, 2.368], [6.425, 3.981, 6.959], [7.604, 3.554, 4.15], [6.174, 6.179, 2.965], [7.54, 8.21, 2.877], [3.728, 1.447, 3.547], [5.218, 4.604, 4.297], [3.777, 5.367, 10.888], [3.547, 9.655, 0.331], [7.765, 1.016, 8.468], [6.158, 5.317, 9.354], [4.545, 7.498, 1.917], [8.807, 1.91, 6.255], [1.975, 7.192, 0.765], [3.556, 6.052, 5.461], [6.602, 10.092, 4.289], [5.648, 2.865, 10.517], [3.653, 1.146, 0.721], [7.918, 7.191, 8.577], [2.036, 10.646, 7.815], [6.019, 1.428, 4.962], [7.057, 9.458, 9.665], [6.392, 6.447, 6.359], [0.998, 5.217, 10.631], [10.536, 3.608, 7.464], [1.223, 1.0, 2.176], [8.229, 3.937, 8.882], [5.524, 7.538, 10.778], [8.561, 8.382, 5.783], [3.816, 3.171, 5.736], [8.353, 0.016, 0.888], [1.311, 9.565, 1.774], [8.167, 7.566, 0.32], [0.597, 4.886, 2.17], [1.093, 9.04, 9.835], [10.305, 7.217, 9.881], [1.812, 3.172, 3.882], [9.475, 10.003, 9.81], [4.454, 10.655, 8.948], [5.936, 0.457, 2.313], [10.209, 2.657, 1.874], [5.813, 9.24, 6.891], [0.114, 9.092, 4.703], [0.446, 6.865, 6.938], [8.597, 5.218, 2.536], [10.556, 4.147, 4.496], [6.742, 5.247, 0.766], [2.364, 6.694, 8.933], [10.542, 1.042, 8.477], [4.403, 8.269, 8.873], [3.78, 9.954, 3.007], [5.114, 3.174, 2.265], [3.313, 5.055, 2.684], [7.342, 2.96, 1.402], [2.123, 3.192, 1.079], [10.69, 9.395, 7.447], [6.037, 0.324, 10.776]], "Ti": [[8.716, 8.203, 9.867], [8.752, 1.767, 1.474], [4.146, 6.563, 3.72], [7.685, 1.853, 4.755], [3.027, 8.485, 2.031], [5.332, 1.587, 0.976], [10.984, 9.033, 2.899], [0.864, 2.795, 2.37], [10.386, 8.207, 6.007], [2.346, 6.469, 6.986]]}}, "run_times": ["melt and quench on the learned potential PET-MAD-S 1.6 (with VASP's single points, to correct its pressure), 5 runs (100 to 103 atoms): 4,369 to 9,290 s each on 4 vCPUs (AMD EPYC, Intel Xeon).", "r²SCAN+rVV10 relaxation in VASP, 6 runs (100 to 103 atoms): 605 to 2,819 s each on 16 vCPUs (AMD EPYC, Intel Xeon).", "r²SCAN response to a field in VASP, 4 runs (100 to 103 atoms): 2,321 to 4,018 s each on 16 vCPUs (AMD EPYC, Intel Xeon).", "r²SCAN response to a field in VASP (again, by damped steps, as the Born charges had missed their sum rule), 2 runs (103 atoms): 5,253 to 7,002 s each on 16 vCPUs (AMD EPYC).", "r²SCAN+rVV10 force constants in VASP, 4 runs (100 to 103 atoms): 694 to 1,014 s each on 16 vCPUs (AMD EPYC, Intel Xeon).", "r²SCAN+rVV10 elastic constants in VASP, 6 runs (100 to 103 atoms): 1,095 to 3,212 s each on 16 vCPUs (AMD EPYC, Intel Xeon).", "HSE06 levels in VASP, 4 runs (100 to 103 atoms): 288 to 528 s each on 16 vCPUs (AMD EPYC, Intel Xeon).", "r²SCAN optical spectrum in VASP, 4 runs (100 to 103 atoms): 753 to 1,361 s each on 16 vCPUs (AMD EPYC, Intel Xeon).", "melt and quench on the learned potential PET-MAD-S 1.6 (103 atoms): 4,792 s on 4 vCPUs (Intel Xeon).", "r²SCAN response to a field in VASP (again, by damped steps, as the Born charges had missed their sum rule), with no result: 7,841 s on 16 vCPUs (AMD EPYC)."]}